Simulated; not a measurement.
{"reaction": "Si(nPr)F3 → SiHF3 + propene", "what": "β-Hydride elimination from nPr in trifluoro(propyl)silane, in the gas", "ligands": {"nPr": "propyl"}, "about": "Each species is calculated as one uncharged molecule in vacuum, in its lowest form found, whatever its form in a real solid, liquid or vapour. Molecules are chosen to fill series, and some have never been made.", "series": ["β-Hydride elimination from X in SiF3X, in the gas", "β-Hydride elimination from nPr in Si(nPr)Z3, in the gas"], "method": {"program": "The DFT code, in Gaussian basis sets, with all electrons and scalar relativity (X2C).", "structures": "Shapes, conformers and spins were searched with the learned potential OrbMol-v2. The lowest few of each spin were then relaxed in PBE0-D3(BJ), which also gave the harmonic vibrations. That used x2c-TZVPPall on C and H, and the energies' basis on other atoms.", "energies": "Single points on those structures, each with a search for lower electronic states, in x2c-TZVPPall (quadruple zeta from K on) with added diffuse functions, and with no counterpoise correction. Open shells are unrestricted, and so is a singlet where that lowers it. Each species has the spin that is lowest in ωB97M-V, which is the main method. ωB97M(2) is a double hybrid.", "CCSD(T)": "On restricted Hartree–Fock orbitals, in x2c-TZVPPall, plus MP2's change on going to x2c-QZVPPall with added diffuse functions. Hf to Hg instead have cc-pwCVTZ-PP and cc-pwCVQZ-PP, with core potentials. The valence is correlated, with any shells just under it, and the rest is frozen. It isn't extrapolated to a complete basis.", "thermal_terms": "An ideal gas at 1 bar, of rigid rotors with PBE0-D3(BJ)'s unscaled harmonic vibrations. The entropy of modes under about 100 cm⁻¹ is damped by Grimme's formula. Only one conformer counts, so entropies and free energies of floppy molecules are rough. All the methods share these terms, and the spin–orbit shift.", "charges_and_bond_orders": "Intrinsic charges and spin populations come from the DFT code's own form of intrinsic atomic orbitals, and bond orders are Wiberg–Mayer indices in similar orbitals.", "spin_orbit_coupling": "Only degenerate radicals' first-order lowering is counted, from their PBE0 orbitals, or for a free atom from the DFT code's built-in PBE atom."}, "check_against_measurements": "This kind of step is unchecked, as the check had no such case. On 16 measured enthalpies of reductive elimination (of H2, CH4, SiH4 or a halogen, mostly from groups 13 and 14), ωB97M-V is off by a mean of 11 kJ/mol (3.7%), and passes the marks that were set beforehand.", "check_of_the_search": "Of 139 random reactions that were searched again, with 2.5 times the effort and other random starts, 0 of 263 species and 2 of 32 saddles came out over 4 kJ/mol lower. The largest fall in a barrier was 41 kJ/mol (13%). The reaction enthalpies moved by a mean of 0.1 kJ/mol (0.04%). That leaves out 1 whose repeat hadn't ended.", "products_less_reactants": {"enthalpy_at_298_K_kJ_per_mol": {"ωB97M-V": 134.5, "PBE0-D3(BJ)": 145.2, "r²SCAN-D4": 137.6, "ωB97M(2)": 133.1, "CCSD(T)": 127.2}, "agreement": "The 5 values agree on its sign. They span 18 kJ/mol, or 13% of ωB97M-V's.", "its_parts_kJ_per_mol": {"ωB97M-V electronic energy": 149.2, "spin–orbit shift": 0.0, "PBE0-D3(BJ) zero-point energy": -16.1, "heating to 298 K": 1.3}, "PBE0-D3(BJ)_entropy_at_298_K_J_per_mol_K": 162, "ωB97M-V_Gibbs_energy_at_1_bar_kJ_per_mol": {"298 K": 86, "500 K": 51, "700 K": 17}, "D3(BJ)_dispersion's_part_of_PBE0's_value_kJ_per_mol": 9.1}, "barrier": {"path": "One step, in the reactant's spin, in which a hydrogen moves from the ligand's β carbon to the centre, through a four-membered ring. No other mechanism was searched, and one may be faster.", "search": "It's the lowest found in 16 tries with the learned potential OrbMol-v2, refined in PBE0-D3(BJ). Only the potential's own saddle, which lies close by, was followed downhill to both sides.", "check_against_measurements": "This reaction counts as unchecked, as the check had too few cases like it. A check on 9 measured activation energies (of β-hydride elimination from alkyls of B, Al and Ga, and of the decay of SiH4, Si2H6 and GeH4) missed its marks, as only 5 gave a saddle in PBE0. With ωB97M-V added for such saddles, 9 of the same cases give one, and ωB97M-V is off by a mean of 10 kJ/mol (6.3%), and most on Si2H6, whose saddle lies under its products. Its changes between like molecules are 83% off, and too few are clear for a verdict.", "from_the_separate_reactants_to_the_saddle_without_tunnelling": {"enthalpy_at_298_K_kJ_per_mol": {"ωB97M-V": 325.9, "PBE0-D3(BJ)": 320.2, "r²SCAN-D4": 309.2, "ωB97M(2)": 334.7, "CCSD(T)": 339.3}, "agreement": "The 5 values agree on its sign. They span 30 kJ/mol, or 9% of ωB97M-V's.", "its_parts_kJ_per_mol": {"ωB97M-V electronic energy": 339.1, "spin–orbit shift": 0.0, "PBE0-D3(BJ) zero-point energy": -11.9, "heating to 298 K": -1.4}, "PBE0-D3(BJ)_entropy_at_298_K_J_per_mol_K": -5, "ωB97M-V_Gibbs_energy_at_1_bar_kJ_per_mol": {"298 K": 327, "500 K": 328, "700 K": 328}, "D3(BJ)_dispersion's_part_of_PBE0's_value_kJ_per_mol": -2.3}, "saddle_in_PBE0-D3(BJ)": {"imaginary_wavenumber_cm⁻¹": 547, "breaking": [{"bond": "C–H", "length_Å": 1.842, "order": 0.15}, {"bond": "Si–C", "length_Å": 2.079, "order": 0.41}], "forming": [{"bond": "Si–H", "length_Å": 1.565, "order": 0.56}], "moving_hydrogen's_intrinsic_charge_e": -0.22, "centre's_intrinsic_charge_e": 1.79, "atoms_Å": "Si 0.000 0.000 0.000; C 2.630 1.795 -0.381; C 1.316 1.869 0.300; C 0.997 1.133 1.429; H 3.091 0.816 -0.263; H 2.560 2.044 -1.438; H 3.275 2.534 0.109; H 0.451 1.026 -1.092; H 0.680 2.708 0.036; H 1.727 0.448 1.843; H 0.203 1.466 2.086; F 0.902 -1.099 -0.748; F -1.515 0.423 -0.323; F -0.414 -0.995 1.217"}}, "rates": {"method": "Transition-state theory for this one path, with no tunnelling or recrossing. It's capped where the step or its reverse would outrun the collisions of hard spheres 5 Å across. It's the forward rate alone, in the high-pressure limit, so a small molecule at a reactor's pressure can be far slower, and a surface far faster. The rates aren't checked against measurements, and an error of 10 kJ/mol changes one 8-fold at 300 °C. The methods share their entropies, whose error can be tenfold too, and isn't in the spread.", "200 °C": {"log10_of_the_rate_per_s": {"ωB97M-V": -23.2, "PBE0-D3(BJ)": -22.6, "r²SCAN-D4": -21.3, "ωB97M(2)": -24.2, "CCSD(T)": -24.7}, "spread_across_methods_in_powers_of_ten": 3.3, "in_ωB97M-V": {"set_by": "the saddle", "ΔH_kJ_per_mol": 325, "log10_of_the_prefactor_of_exp(−ΔH/RT)_per_s": 12.7}}, "300 °C": {"log10_of_the_rate_per_s": {"ωB97M-V": -16.8, "PBE0-D3(BJ)": -16.3, "r²SCAN-D4": -15.3, "ωB97M(2)": -17.6, "CCSD(T)": -18.0}, "spread_across_methods_in_powers_of_ten": 2.7, "in_ωB97M-V": {"set_by": "the saddle", "ΔH_kJ_per_mol": 325, "log10_of_the_prefactor_of_exp(−ΔH/RT)_per_s": 12.8}}, "400 °C": {"log10_of_the_rate_per_s": {"ωB97M-V": -12.3, "PBE0-D3(BJ)": -11.9, "r²SCAN-D4": -11.0, "ωB97M(2)": -13.0, "CCSD(T)": -13.4}, "spread_across_methods_in_powers_of_ten": 2.3, "in_ωB97M-V": {"set_by": "the saddle", "ΔH_kJ_per_mol": 325, "log10_of_the_prefactor_of_exp(−ΔH/RT)_per_s": 12.9}}}, "species": [{"species": "Si(nPr)F3", "name": "trifluoro(propyl)silane", "formula": "C3H7F3Si", "spin": "singlet", "starts_relaxed": {"by the learned potential": 24, "by DFT, until clearly higher": 2}, "in_PBE0-D3(BJ)": {"bonds_to_the_centre": [{"ligand": "nPr", "count": 1, "distances_Å": {"Si–C": 1.833}, "bond_order": 0.85, "relaxed_force_constant_N_per_m": 324, "ligand's_intrinsic_charge_e": -0.28}, {"ligand": "F", "count": 3, "distances_Å": {"Si–F": 1.581}, "bond_order": 0.68, "relaxed_force_constant_N_per_m": 562, "ligand's_intrinsic_charge_e": -0.55}], "angles_degrees": {"C–Si–F": [112], "F–Si–F": [107]}, "centre's_charge_e": {"intrinsic": 1.94, "Bader": 3.2}, "dipole_moment_D": 2.68, "highest_filled_level_eV": -9.43, "orbital_gap_eV": 9.11, "zero_point_energy_kJ_per_mol": 272.4, "entropy_at_298_K_J_per_mol_K": 381, "strongest_harmonic_infrared_bands_[cm⁻¹,km/mol]": [[433, 65], [880, 140], [954, 139], [964, 178], [3122, 66]], "atoms_Å": "Si 0.000 0.000 0.000; C 3.261 2.526 -0.778; C 1.975 1.752 -1.009; C 1.549 0.953 0.226; H 4.084 1.852 -0.525; H 3.551 3.089 -1.666; H 3.149 3.234 0.046; H 2.102 1.074 -1.857; H 1.176 2.444 -1.291; H 2.338 0.251 0.516; H 1.412 1.622 1.083; F 0.122 -1.049 -1.176; F -1.221 0.939 -0.354; F -0.397 -0.806 1.300"}}, {"species": "SiHF3", "name": "trifluorosilane", "formula": "HF3Si", "spin": "singlet", "starts_relaxed": {"by the learned potential": 16, "by DFT, until clearly higher": 3}, "in_PBE0-D3(BJ)": {"bonds_to_the_centre": [{"ligand": "H", "count": 1, "distances_Å": {"Si–H": 1.46}, "bond_order": 0.88, "relaxed_force_constant_N_per_m": 318, "ligand's_intrinsic_charge_e": -0.18}, {"ligand": "F", "count": 3, "distances_Å": {"Si–F": 1.573}, "bond_order": 0.69, "relaxed_force_constant_N_per_m": 591, "ligand's_intrinsic_charge_e": -0.55}], "angles_degrees": {"F–Si–F": [108], "F–Si–H": [111]}, "centre's_charge_e": {"intrinsic": 1.83, "Bader": 3.2}, "dipole_moment_D": 1.34, "highest_filled_level_eV": -11.26, "orbital_gap_eV": 11.25, "zero_point_energy_kJ_per_mol": 47.0, "entropy_at_298_K_J_per_mol_K": 278, "strongest_harmonic_infrared_bands_[cm⁻¹,km/mol]": [[414, 66], [828, 40], [849, 79], [992, 492], [2356, 57]], "atoms_Å": "Si 0.000 0.000 0.000; H 1.068 -0.788 -0.609; F 0.428 1.508 0.130; F -0.339 -0.542 1.437; F -1.306 -0.068 -0.873"}}, {"species": "propene", "name": "propene", "formula": "C3H6", "smiles": "C=CC", "spin": "singlet"}], "run_times": ["search over shapes, conformers and spins, with the learned potential OrbMol-v2, 3 runs (5 to 14 atoms): 10 to 26 s each on 4 vCPUs (AMD EPYC).", "PBE0-D3(BJ) relaxations and vibrations, in the DFT code, 3 runs (5 to 14 atoms): 12 to 95 s each on 4 vCPUs (AMD EPYC).", "single points in four functionals, with PBE0's charges and bond orders, in the DFT code, 4 runs (5 to 14 atoms): 15 to 88 s each on 4 vCPUs (AMD EPYC).", "CCSD(T) in a triple-zeta basis, and MP2 in a quadruple-zeta one, in the DFT code, 2 runs (14 atoms): 100 to 103 s each on 16 vCPUs (AMD EPYC).", "CCSD(T) in a triple-zeta basis, and MP2 in a quadruple-zeta one, in the DFT code (5 atoms): 9 s on 4 vCPUs (AMD EPYC).", "CCSD(T) in a triple-zeta basis, and MP2 in a quadruple-zeta one, in the DFT code (9 atoms): 7 s on 8 vCPUs (AMD EPYC).", "search for the saddle point, with the learned potential OrbMol-v2 (14 atoms): 113 s on 4 vCPUs (AMD EPYC).", "PBE0-D3(BJ) saddle search and vibrations, in the DFT code (14 atoms): 96 s on 4 vCPUs (AMD EPYC)."]}